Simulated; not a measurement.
{"material": "amorphous Al₆₈Si₃₂ oxide", "family": "silicate glasses and oxynitrides", "design": {"base": "Al", "second": "Si", "second_percent": 32, "third": null, "third_percent": 0, "fourth": null, "fourth_percent": 0, "nitrogen": 0}, "nominal_atomic_percent": {"Al": 25.56, "O": 62.41, "Si": 12.03}, "method": "One cell of this glass, which learned potentials quenched from the melt and DFT then relaxed. One cell's values scatter about the glass's. Springs kept the hot anions from pairing. So fast a quench leaves more disorder than a real glass has, and the composition may really crystallise or unmix. VASP then calculated the cells in r²SCAN+rVV10 at one k-point, without spin. A learned potential proposes how the ions follow a strain or a field, and directions in which it slides are pinned. That can leave one cell's modulus a fifth too high. The moduli are Voigt's averages, an upper bound. Neighbours are counted within 1.32 times the cation's usual distance to its three nearest anions, and their means are over the cations. The mean bond length averages each kind of bond's median. The formation energy is from the elements' crystals and molecules, with no correction. The electrons' responses are plain r²SCAN's. The spectrum is of independent electrons on a finer mesh, with the empty bands raised by HSE06's shift. Tauc's line is fitted where α is 30,000 to 200,000 per cm, and no gap is given where it ends well below the cells' lowest transitions. The index is at 633 nm, from ε∞ in a finite field, with that spectrum's dispersion.", "check_against_measurements": {"summary": "Against measurements on dense films and bulk glasses of oxides and oxynitrides, this method's mean error, and its root-mean-square error in a change, were: density 1% low and 5% (45 cases); Young's modulus 18% low and 21% (29 cases); index 1% high and 3% (34 cases); dielectric constant κ 3% low and 37% (76 cases); Tauc gap 13% low and 23% (31 cases, and 1 with no value). Over amorphous materials of all sorts, they were 1% high and 2% for 50 bond lengths, and 1% high and 13% for 53 coordination numbers. No formation energy or thermal conductivity was compared.", "properties": {"density": {"bar": "met", "least_change_taken_as_resolved": "12%"}, "Young's modulus": {"bar": "missed, with an error in a change of 21% (23% among films), against a bar of 11% and 64% for predicting no change", "least_change_taken_as_resolved": "26%"}, "refractive index": {"bar": "missed, with an error in a change of 4.1% among films, against a bar of 3.5% and 19% for predicting no change", "least_change_taken_as_resolved": "7%"}, "dielectric constant κ": {"bar": "missed, with an error in a change of 37% (45% among films), against a bar of 15% and 90% for predicting no change", "least_change_taken_as_resolved": "57%"}, "Tauc gap": {"bar": "missed, with an error in a change of 23%, against a bar of 9% and 39% for predicting no change", "least_change_taken_as_resolved": "26%"}, "mean bond length": {"bar": "missed, with an error in a change of 2.7% among films, against a bar of 2% and 22% for predicting no change", "least_change_taken_as_resolved": "4%"}, "mean coordination number": {"bar": "missed, with an error in a change of 13% (15% among films), against a bar of 10% and 69% for predicting no change", "least_change_taken_as_resolved": "17%"}}}, "atoms_in_the_cell": {"Al": 26, "O": 63, "Si": 12}, "density_g_per_cm3": 2.937, "youngs_modulus_gpa": 135.253, "mean_coordination": 4.526, "mean_bond_length_angstrom": 1.771, "formation_energy_ev_per_atom": -3.095, "static_dielectric_constant": 6.72, "refractive_index": 1.622, "tauc_gap_ev": 5.82, "bulk_modulus_gpa": 85.137, "shear_modulus_gpa": 54.748, "electronic_dielectric_constant": 2.596, "hse06_gap_between_levels_at_gamma_ev": 5.696, "failures": [], "structure_from_the_learned_potential": {"cubic_cell_side_angstrom": 10.514, "positions_angstrom": {"Al": [[10.244, 3.966, 9.207], [7.312, 3.642, 5.168], [9.978, 4.861, 1.246], [1.002, 4.442, 6.646], [0.35, 10.409, 9.831], [8.245, 1.2, 9.118], [3.216, 0.309, 4.439], [6.061, 5.969, 2.219], [7.439, 7.084, 5.778], [1.662, 2.647, 1.005], [4.64, 8.123, 4.842], [4.817, 2.674, 5.121], [6.555, 1.768, 6.991], [9.101, 6.794, 10.207], [9.955, 3.055, 3.406], [4.386, 6.778, 7.364], [9.487, 8.783, 5.422], [6.569, 10.043, 4.636], [8.5, 8.66, 8.494], [6.061, 8.388, 10.052], [6.596, 0.532, 1.299], [1.167, 6.794, 8.752], [4.994, 1.075, 9.636], [9.443, 1.895, 0.93], [8.963, 10.433, 3.347], [6.334, 4.877, 7.792]], "O": [[3.304, 2.784, 1.5], [3.891, 6.465, 5.607], [6.277, 6.375, 6.903], [5.667, 6.894, 0.774], [6.436, 2.071, 4.893], [2.454, 3.517, 7.046], [8.502, 8.126, 6.792], [6.083, 0.084, 6.372], [9.346, 2.478, 9.638], [7.809, 7.915, 10.059], [8.971, 2.812, 4.977], [7.069, 3.599, 6.916], [5.639, 9.962, 0.297], [7.765, 6.202, 2.41], [3.337, 2.149, 4.305], [7.786, 5.314, 4.857], [9.118, 3.402, 1.796], [6.513, 1.479, 8.775], [4.31, 4.673, 0.083], [0.588, 8.854, 6.356], [0.785, 4.001, 0.305], [0.825, 5.141, 8.348], [6.591, 9.056, 8.398], [1.172, 2.903, 2.734], [2.41, 7.325, 7.51], [2.319, 8.195, 4.703], [5.284, 4.333, 4.888], [6.588, 5.185, 9.461], [1.35, 10.459, 8.41], [10.138, 3.393, 7.29], [0.421, 9.169, 0.521], [10.201, 6.729, 1.126], [1.735, 7.814, 2.317], [2.596, 0.107, 6.034], [10.392, 9.244, 3.754], [9.988, 5.054, 3.228], [4.751, 2.378, 6.834], [9.245, 10.21, 8.978], [9.156, 5.083, 10.113], [2.96, 4.687, 3.797], [3.862, 2.447, 9.231], [4.883, 6.604, 3.428], [8.962, 7.324, 4.538], [4.364, 10.378, 8.509], [10.037, 7.533, 8.883], [9.68, 1.321, 2.751], [2.169, 10.348, 3.169], [4.597, 8.48, 6.677], [0.941, 3.488, 5.026], [8.393, 10.107, 4.97], [1.93, 7.086, 10.274], [4.51, 4.806, 7.852], [0.644, 1.298, 0.434], [6.436, 8.206, 4.824], [5.616, 4.249, 2.166], [4.694, 9.878, 4.242], [8.35, 1.445, 7.192], [4.797, 7.135, 9.108], [7.161, 10.437, 2.876], [0.894, 6.11, 5.832], [5.554, 1.981, 0.744], [8.095, 0.847, 0.48], [0.144, 0.95, 6.174]], "Si": [[8.74, 5.984, 3.668], [4.715, 3.411, 1.089], [1.462, 8.948, 3.415], [1.241, 10.449, 6.837], [1.645, 7.488, 6.06], [4.239, 5.457, 4.387], [9.576, 2.142, 6.414], [5.357, 9.664, 7.506], [5.253, 5.856, 10.058], [1.002, 7.729, 0.88], [3.785, 3.28, 7.862], [2.131, 3.311, 3.971]]}}, "structure_relaxed_by_dft": {"cubic_cell_side_angstrom": 10.498, "positions_angstrom": {"Al": [[10.23, 3.955, 9.185], [7.288, 3.636, 5.145], [9.975, 4.845, 1.243], [0.993, 4.436, 6.626], [0.35, 10.391, 9.817], [8.229, 1.203, 9.108], [3.211, 0.309, 4.423], [6.062, 5.985, 2.228], [7.427, 7.081, 5.771], [1.68, 2.637, 0.992], [4.63, 8.117, 4.83], [4.797, 2.668, 5.117], [6.544, 1.766, 6.985], [9.08, 6.78, 10.2], [9.946, 3.044, 3.408], [4.374, 6.769, 7.353], [9.478, 8.774, 5.427], [6.56, 10.034, 4.632], [8.478, 8.651, 8.49], [6.042, 8.38, 10.046], [6.59, 0.532, 1.304], [1.163, 6.781, 8.735], [4.98, 1.061, 9.634], [9.436, 1.889, 0.937], [8.954, 10.408, 3.346], [6.324, 4.871, 7.779]], "O": [[3.315, 2.778, 1.52], [3.868, 6.45, 5.607], [6.263, 6.365, 6.889], [5.655, 6.898, 0.777], [6.416, 2.064, 4.88], [2.454, 3.516, 7.01], [8.488, 8.119, 6.792], [6.079, 0.087, 6.367], [9.34, 2.469, 9.623], [7.794, 7.906, 10.056], [8.945, 2.806, 4.966], [7.054, 3.594, 6.896], [5.627, 9.965, 0.288], [7.767, 6.232, 2.398], [3.322, 2.149, 4.302], [7.757, 5.304, 4.823], [9.1, 3.399, 1.796], [6.496, 1.48, 8.77], [4.297, 4.666, 0.094], [0.599, 8.839, 6.343], [0.792, 3.984, 0.294], [0.824, 5.131, 8.327], [6.575, 9.038, 8.392], [1.169, 2.901, 2.711], [2.409, 7.31, 7.502], [2.335, 8.191, 4.694], [5.264, 4.326, 4.883], [6.575, 5.176, 9.452], [1.349, 10.44, 8.4], [10.118, 3.387, 7.274], [0.434, 9.15, 0.52], [10.196, 6.711, 1.125], [1.746, 7.789, 2.318], [2.598, 0.108, 6.018], [10.381, 9.224, 3.752], [9.987, 5.05, 3.219], [4.744, 2.369, 6.831], [9.229, 10.196, 8.967], [9.144, 5.071, 10.097], [2.94, 4.691, 3.779], [3.831, 2.433, 9.227], [4.871, 6.61, 3.429], [8.964, 7.305, 4.554], [4.346, 10.367, 8.495], [10.02, 7.519, 8.877], [9.671, 1.315, 2.751], [2.171, 10.337, 3.147], [4.585, 8.467, 6.662], [0.92, 3.471, 5.005], [8.385, 10.098, 4.971], [1.941, 7.057, 10.254], [4.5, 4.795, 7.85], [0.655, 1.292, 0.432], [6.429, 8.199, 4.82], [5.624, 4.265, 2.172], [4.691, 9.871, 4.238], [8.333, 1.44, 7.187], [4.78, 7.129, 9.098], [7.156, 10.413, 2.874], [0.894, 6.094, 5.814], [5.555, 1.983, 0.756], [8.086, 0.844, 0.481], [0.141, 0.944, 6.162]], "Si": [[8.741, 5.983, 3.657], [4.725, 3.411, 1.104], [1.467, 8.936, 3.403], [1.245, 10.429, 6.824], [1.657, 7.47, 6.043], [4.22, 5.452, 4.38], [9.554, 2.135, 6.396], [5.342, 9.65, 7.494], [5.237, 5.851, 10.048], [1.016, 7.708, 0.878], [3.769, 3.269, 7.852], [2.121, 3.306, 3.953]]}}, "run_times": ["melt and quench on the learned potential PET-MAD-S 1.6, 3 runs (101 atoms): 3,037 to 3,543 s each on 4 vCPUs (Intel Xeon).", "r²SCAN+rVV10 relaxation in VASP, 6 runs (96 to 101 atoms): 152 to 257 s each on 16 vCPUs (AMD EPYC, Intel Xeon).", "r²SCAN response to a field in VASP, 4 runs (96 to 101 atoms): 457 to 844 s each on 16 vCPUs (AMD EPYC, Intel Xeon).", "r²SCAN+rVV10 force constants in VASP, 4 runs (96 to 101 atoms): 263 to 536 s each on 16 vCPUs (AMD EPYC).", "r²SCAN+rVV10 elastic constants in VASP, 6 runs (96 to 101 atoms): 475 to 1,130 s each on 16 vCPUs (AMD EPYC).", "HSE06 levels in VASP, 4 runs (96 to 101 atoms): 110 to 150 s each on 16 vCPUs (AMD EPYC).", "r²SCAN optical spectrum in VASP, 4 runs (96 to 101 atoms): 323 to 640 s each on 16 vCPUs (AMD EPYC, Intel Xeon).", "r²SCAN response to a field in VASP (again, by damped steps, as the Born charges had missed their sum rule) (101 atoms): 939 s on 16 vCPUs (Intel Xeon).", "melt and quench on the learned potential PET-MAD-S 1.6 (with VASP's single points, to correct its pressure), 3 runs (96 to 101 atoms): 6,021 to 6,425 s each on 4 vCPUs (AMD EPYC)."]}